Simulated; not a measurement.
{"formula": "LaNiO2", "space_group": "P4/mmm", "property": "relaxed structure and ground state", "method": {"name": "vdW-DF-cx", "program": "VASP 6.6.1", "in_general": "The crystal is relaxed with density functional theory in VASP, a plane-wave PAW code, using vdW-DF-cx, a nonlocal van der Waals functional, with spin. DFT starts from a learned potential's guess (PET-MAD or PET-OMat) where that lies near the starting structure, and from the starting structure too where the guess goes far. A few collinear magnetic orders are tried wherever a moment survives, and the relaxation keeps the starting symmetry unless such an order lowers it. All this is at 0 K, for perfectly ordered crystals, without zero-point energy, spin–orbit coupling or a Hubbard U. VASP gives the energies, forces and stresses, and our own optimiser moves the atoms and the cell, with the stress corrected for the finite cutoff.", "caveats": ["This functional's exchange is a GGA's, which makes a magnetic insulator's gap far too narrow, or closes it. In our test rev-vdW-DF2 gave NiCl₂ 1.0 eV, where HSE06 gave 4.2.", "The ground state's runs didn't search the filling of the open d or f shell, so a state of lower energy, perhaps with a gap, may have been missed."]}, "notes": ["This functional's exchange is a GGA's, which makes a magnetic insulator's gap far too narrow, or closes it. In our test rev-vdW-DF2 gave NiCl₂ 1.0 eV, where HSE06 gave 4.2."], "structure": {"cell": {"a": 3.914, "c": 3.34}, "sites": [["La", "1a", 0, 0, 0], ["Ni", "1d", 0.5, 0.5, 0.5], ["O", "2e", 0, 0.5, 0.5]], "relaxed_in": "vdW-DF-cx", "starting_structure": "a calculated one from the Materials Project", "before_relaxation": {"space_group": "P4/mmm", "cell": {"a": 4.002, "c": 3.339}, "sites": [["La", "1a", 0, 0, 0], ["Ni", "1d", 0.5, 0.5, 0.5], ["O", "2e", 0, 0.5, 0.5]]}}, "values": {"volume_Å3_per_atom": 12.79, "density_g_per_cm3": 7.45, "formation_energy_eV_per_atom": -2.306, "band_gap_eV": 0.0, "magnetic_order": "antiferromagnetic", "net_spin_moment_μB_per_formula_unit": 0.0, "largest_atomic_spin_moment_μB": 0.6}, "notes_on_the_results": {"notes": ["Relaxed LaNiO₂: space group P4/mmm, 4 atoms in the primitive cell, 12.79 Å³ per atom, 7.45 g/cm³", "Neighbours: La has 8 O at 2.57 Å and 8 Ni at 3.23 Å [LaO₈ cube]. Ni has 4 O at 1.96 Å and 8 La at 3.23 Å. O has 2 Ni at 1.96 Å (180° apart) and 4 La at 2.57 Å. The shortest La–La distance is 3.34 Å and Ni–Ni 3.34 Å.", "Formation energy: −2.306 eV per atom, from double hcp La (space group P6_3/mmc), ferromagnetic fcc Ni (space group Fm-3m) and O₂ molecules.", "Magnetism: antiferromagnetic, with no net moment. Spins are opposed in all of the Ni–Ni pairs at 3.34 Å and in all at 3.91 Å. The spins form alternating (111) layers, 2.1 Å apart. The pairs that O bridges at over 140° are Ni–O–Ni at 3.91 Å (180°), all opposed. The moments within atomic spheres, whose radii are about 0.4 of each atom's shortest bond and so grow with it, are Ni ±0.60 μB.", "This is the lowest state found from nine collinear starts. On the structure relaxed from parallel spins, rougher runs with fewer k-points give the states these energies in meV per Ni, by the share of Ni–Ni pairs that are opposed: half at 3.35 Å and all at 3.90 Å, −45; none at 3.35 Å and all at 3.90 Å, −44; this order (all at 3.35 Å and all at 3.90 Å), −40; parallel (0.2 μB on Ni), −8.3; no moments, 0. With each relaxed and with the full k-points, this state lies 34 meV per Ni below the state without moments. The order that is lowest in the list ends 2.7 meV per Ni above this one. The list leaves out further states, from −5.3 up.", "Band gap (vdW-DF-cx): none, as the valence and conduction bands overlap, by at least 0.48 eV. The density of states at the Fermi level, averaged over about 0.1 eV, is 0.17 per eV per atom."]}, "run_times": {"this_calculation": ["VASP, vdW-DF-cx single point, 16 runs: from 19 s (4 atoms, 250 k-points, light settings) to 20 min (4 atoms, 2,178 k-points, spin-polarised) on 16 vCPUs, summing to 85 min.", "VASP, vdW-DF-cx single point, 4 runs (16 atoms, spin-polarised): from 2.2 min (64 k-points, light settings) to 20 min (200 k-points) on 32 vCPUs (AMD EPYC), summing to 52 min.", "The learned potential PET-OMat, finite-difference Hessian to precondition DFT's relaxation, 14 runs: from 7 s to 12 s (both of those: 4 atoms) on 4 vCPUs, summing to 1.9 min.", "VASP, vdW-DF-cx relaxation, 15 runs: from 3.2 min (4 atoms, 360 k-points, spin-polarised, 3 steps) to 30 min (4 atoms, 2,178 k-points, spin-polarised, 3 steps) on 16 vCPUs, summing to 3.0 h.", "VASP, vdW-DF-cx relaxation, 3 runs (16 atoms, spin-polarised): from 23 min (147 k-points, 8 steps) to 54 min (200 k-points, 4 steps) on 32 vCPUs, summing to 1.9 h.", "VASP, vdW-DF-cx single point with band energies (8 atoms, 1,152 k-points, bands at 462 k-points, spin-polarised): 23 min on 16 vCPUs (AMD EPYC).", "Together these used 166 vCPU-hours."]}}